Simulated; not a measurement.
{"formula": "TiVCl6", "space_group": "P-31m", "property": "magnetocrystalline anisotropy and orbital moments", "method": {"name": "r²SCAN with spin–orbit coupling, in the projected form, by second variation", "program": "dft", "known_error": "Our tests hardly cover such a crystal, and so don't give its error. r²SCAN has no unique form for spins that can tilt. On 60 random magnets with small cells, in the DFT code but with older PAW data and coarser k-meshes, the spin–orbit part in its multicollinear form, which we trust less, differed from the projected form's by a median of 21%, and had the other sign for 6. In the projected form, second variation came within 10% of self-consistent runs for 56 of the 58 of those that had both."}, "notes": ["In the calculated order, spins are opposed in all of the V–V pairs at 5.93 Å and in none at 6.13 Å. The real crystal's pattern can be another.", "Spin–orbit coupling is added to the collinear state by second variation. In r²SCAN the spin moments within atomic spheres are V ±2.16 μB. This calculation leaves out the U, so its moments and gap differ from the ground state's. Without spin–orbit coupling, and on a rough k-mesh, the gap is about 0.7 eV.", "The anisotropy is for 0 K, and includes the dipolar energy. We haven't tested the orbital moments against measurements.", "The remaining notes are on the crystal's structure and ground state.", "In our tests on five chlorides and bromides, the gap in r²SCAN with a U was up to 1.5 eV too narrow.", "r²SCAN+U+rVV10 can choose the wrong magnetic order, or give one to a crystal that really has none."], "caution": "Some of these results are doubtful; see the notes after them.", "structure": {"cell": {"a": 6.128, "c": 5.93}, "sites": [["Ti", "1a", 0, 0, 0], ["V", "1b", 0, 0, 0.5], ["Cl", "6k", 0.3082, 0, 0.2403]], "relaxed_in": "r²SCAN+U+rVV10 (U = 1.4 eV on Ti and 1 eV on V)", "starting_structure": "a calculated one from the Open Quantum Materials Database"}, "values": {"anisotropy_constant_MJ_per_m3": 0.027, "anisotropy_energy_meV_per_magnetic_atom": 0.033, "easy_axis": "c", "direction_is_clear_of_the_known_error": false, "orbital_moments_μB": {"spins along c": {"V": -0.025}, "spins along [1 −1 0]": {"V": -0.021}}}, "ground_state": {"method": "r²SCAN+U+rVV10", "program": "dft", "energy_above_hull_meV_per_atom": 32, "magnetic_order": "antiferromagnetic"}, "notes_on_the_results": {"notes": ["These values may be far off, even in sign, since it is an insulator whose V has 2 of one spin's d orbitals, and none of the other's, over 80% full.", "The easy axis comes out as c. Spins at right angles to it, along [1 −1 0], cost 0.0330 meV per magnetic atom more, so K = 0.0274 MJ/m³, to within about 0.0006 from the k-points and their smearing. K is less than semilocal functionals usually miss by in an insulator, so which direction is easier isn't settled.", "In meV per magnetic atom, the energy along [1 −1 0] less that along c is made of +0.045 from spin–orbit coupling in second variation and −0.012 from the dipolar fields between the atoms (without a sample's shape). Half the change in each element's spin–orbit energy is Ti +0.034, V +0.015, Cl −0.003. That splits what two elements cause together equally between them, and would add up to the first part if second order were exact.", "Orbital moments are means over a site's atoms, projected on orthogonalised (Löwdin) atomic orbitals, in second variation, and positive where parallel to the atom's spin.", "The dipolar part is summed over the spin density of the run without spin–orbit coupling. It leaves out each atom's field on itself, taking an atom to be all the points that lie nearest to it. With touching spheres as the atoms, it would be −0.014 meV per magnetic atom, in place of −0.012.", "In its projected form, r²SCAN sees the spin density only along the direction that is being tested, so a tilt of the spins away from that direction has no exchange field.", "The finest k-mesh has 384 points, with a smearing of 0.05 eV. The directions are compared by their free energies at that smearing. The PAW data and the cutoff, of 429 eV, are the defaults of the DFT code."]}, "run_times": {"this_property": ["r²SCAN single point (16 atoms, 48 k-points, spin-polarised): 27 s on 4 vCPUs (Intel Xeon).", "NumPy and SciPy, dipolar sum over the spin density: 22 s on 4 vCPUs (Intel Xeon).", "r²SCAN single point with force-theorem magnetic anisotropy, continued from the converged state (16 atoms, 48 k-points, 384-point k-mesh for the non-self-consistent bands, spin-polarised): 3.2 min on 4 vCPUs (Intel Xeon).", "Together these used 16 vCPU-minutes."]}}